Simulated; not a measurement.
{"formula": "Tl2MnZr2S6", "space_group": "C2/m", "property": "refractive index and optical absorption", "method": {"name": "r²SCAN+rVV10 by independent particles, moved to HSE06's gap, without excitons, local fields, phonons or spin–orbit coupling", "program": "dft", "known_error": "We have no test on magnets, and in our tests on 54 other crystals with direct gaps over 1.2 eV, it missed the refractive index measured below the gap by 3% on average."}, "notes": ["In a magnet one shift for all transitions is crude, and those within an ion's own shell, which colour many such crystals, are missing. If p, d or f levels of Tl form a band edge, spin–orbit coupling mixes them, which can brighten a weak or forbidden transition, though not one that parity forbids.", "The onsets share the error of HSE06's gap. In our tests on 44 magnetic insulators of 3d metals, HSE06 missed the measured gap, mostly an edge of absorption, by 0.7 eV on average, and was usually too wide.", "The remaining notes are on the crystal's structure and ground state.", "Without a U, the gap in r²SCAN+rVV10 of a compound with moments on an open d shell can be several times too narrow.", "r²SCAN+rVV10 can choose the wrong magnetic order, or give one to a crystal that really has none."], "values": {"refractive_index_at_long_wavelengths": 2.82, "electronic_permittivity": 7.95, "refractive_index_at_589_nm": 3.44, "refractive_index_at_589_nm_by_polarisation": {"along c": 3.32, "at 21° from a": 3.44, "at 14° from b": 3.56}, "birefringence_at_long_wavelengths": 0.046, "birefringence_at_589_nm": 0.24, "abbe_number": null, "onset_of_direct_absorption_at_1_per_μm_eV": 1.98, "onset_above_band_gap_eV": 0.25, "onset_of_direct_absorption_at_10_per_μm_eV": 2.31, "direct_absorption_at_589_nm_per_μm": 5.3, "efficiency_of_an_ideal_solar_cell_0.5_μm_thick_by_direct_absorption_percent": 20.4}, "structure": {"cell": {"a": 6.421, "b": 11.115, "c": 7.802, "beta": 105.65}, "sites": [["Tl", "4g", 0, 0.1653, 0], ["Mn", "2c", 0, 0, 0.5], ["Zr", "4h", 0, 0.3331, 0.5], ["S", "4i", 0.274, 0, 0.3095], ["S", "8j", 0.2324, 0.1684, 0.6921]], "relaxed_in": "r²SCAN+rVV10", "starting_structure": "a calculated one from the Alexandria database"}, "ground_state": {"method": "r²SCAN+rVV10", "program": "dft", "energy_above_hull_meV_per_atom": 2, "magnetic_order": "antiferromagnetic"}, "notes_on_the_results": {"notes": ["Every transition is moved up by 0.60 eV, which makes the least direct gap 1.84 eV, as in HSE06. The band gap in HSE06 is 1.73 eV, and without phonons nothing is absorbed between the two.", "The transition across r²SCAN+rVV10's least direct gap is forbidden or nearly so: its Kane energy 2|p|²/m is under 0.01 eV. The first transition at that point whose mean Kane energy is 1 eV or more lies 0.92 eV higher.", "The polarisations' onsets lie close together: their spread, from where one reaches 1 per μm to where all do, is 0.07 eV.", "Up to 9 eV, the mean ε₂, smoothed by 0.1 eV, has peaks of 4.5 at 2.5 eV, 9.0 at 3.7 eV and 11 at 5.8 eV.", "Light of 589 nm lies above the direct gap, so the index there is the real part of a complex one, which we haven't tested and which can change fast with the wavelength. The mean index doesn't rise from 656 nm to 486, where it is 3.24 and 3.12, so it has no Abbe number.", "Sunlight (AM1.5G) offers 21.7 mA/cm² above the band gap of 1.73 eV, of which a film 500 nm thick on a mirror, with no reflection at its front, absorbs 15.6 by direct transitions. With only the radiative loss of a perfect absorber with that gap, a film's efficiency would be 20.4%."]}, "run_times": {"this_property": ["HSE06 single point with band energies (22 atoms, 18 k-points, bands at 11 k-points, spin-polarised): 1.7 min on 32 vCPUs (Intel Xeon).", "r²SCAN+rVV10 single point with independent-particle optics (22 atoms, 90 k-points, 229 bands, k·p interpolation between the k-points, spin-polarised): 88 s on 16 vCPUs (AMD EPYC).", "r²SCAN+rVV10 single point with independent-particle optics (22 atoms, 90 k-points, 1 k-point for the optics, 63 empty bands, spin-polarised): 85 s on 16 vCPUs (Intel Xeon).", "Together these used 99 vCPU-minutes."]}}